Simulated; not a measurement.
{"formula": "MgHfO3", "space_group": "Cmcm", "property": "effective masses", "method": {"name": "r²SCAN without spin–orbit coupling or phonons, as the bare bands' conductivity masses, averaged over each edge's carriers at 300 K", "program": "The DFT code and BoltzTraP2 26.3.1", "known_error": "In our tests against HSE06 with spin–orbit coupling, r²SCAN's mean masses were 8% off for the electrons of 12 semiconductors and 13% off for the holes of nine, which were mostly too light."}, "notes": ["A carrier's mass is the harmonic mean over directions.", "The distance to the next band is the least at one k-point, among the states within 0.1 eV of the edge.", "A density-of-states mass gives the effective density of states at 300 K, and can lie under the conductivity mass where a band isn't parabolic.", "The remaining notes are on the crystal's structure and ground state.", "The gap in r²SCAN is typically 20 to 30% too narrow, by our tests."], "caution": "The crystal's structure or ground state is in some doubt; see the notes after the results.", "structure": {"cell": {"a": 7.812, "b": 7.741, "c": 7.769}, "sites": [["Mg", "4c", 0, 0.0193, 0.25], ["Mg", "4c", 0, 0.4533, 0.25], ["Hf", "8d", 0.25, 0.25, 0], ["O", "8e", 0.3366, 0, 0], ["O", "8f", 0, 0.1694, 0.569], ["O", "8g", 0.1671, 0.2296, 0.25]], "relaxed_in": "r²SCAN", "starting_structure": "a guess, made by putting other elements into another crystal's structure, and relaxing or resizing it with learned potentials"}, "values": {"electron_mass_mₑ": 0.42, "electron_masses_by_direction_mₑ": {"along a": 0.41, "along c": 0.42, "along b": 0.45}, "electron_density_of_states_mass_mₑ": 0.41, "effective_density_of_conduction_states_at_300_K_per_cm3": 6.7e+18, "conduction_bottom_at": "Γ", "distance_to_the_next_conduction_band_eV": 0.63, "hole_mass_mₑ": 1.3, "hole_masses_by_direction_mₑ": {"along b": 1.2, "along c": 1.3, "along a": 1.4}, "hole_density_of_states_mass_mₑ": 1.1, "effective_density_of_valence_states_at_300_K_per_cm3": 3e+19, "valence_top_at": "Γ", "distance_to_the_next_valence_band_eV": 0.22}, "ground_state": {"method": "r²SCAN", "program": "dft", "energy_above_hull_meV_per_atom": 201, "magnetic_order": "none"}, "notes_on_the_results": {"notes": ["The remaining notes are on the crystal's structure and ground state.", "Another structure of this formula, one from Alexandria in space group R3c, lies 169 meV per atom below the crystal."]}, "run_times": {"this_property": ["r²SCAN single point with band energies, 5 runs (20 atoms, 36 k-points): from 7 s (bands at 50 k-points) to 21 s (bands at 320 k-points) on 16 vCPUs (AMD EPYC), summing to 73 s.", "r²SCAN single point with band energies (20 atoms, 36 k-points, bands at 39 k-points): 16 s on 4 vCPUs (AMD EPYC).", "BoltzTraP2, band interpolation and Boltzmann transport (20 atoms, 5 bands, 321 irreducible k-points): 13 s on 4 vCPUs (AMD EPYC).", "Together these used 21 vCPU-minutes."]}}